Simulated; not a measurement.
{"formula": "Cs3Sb2Cl9", "space_group": "P-3m1", "property": "a U for most anions' p and metals' d shells, and the gap", "method": {"name": "ACBN0, starting from the crystal as relaxed in r²SCAN+rVV10", "program": "Octopus 16.4; Quantum ESPRESSO 7.5", "run_in": "PBEsol+U by ACBN0", "as_run": ["Octopus calculated a U, less its J, for each shell below, from its own orbitals and occupations by ACBN0, self-consistently in PBEsol, without spin or spin–orbit coupling and with no atom moved."], "by_quantity": ["band gap: PBEsol with ACBN0's U's"], "in_general": "ACBN0 gives most anions' p shells and most metals' filled or filling d shells a U, from their Hartree–Fock energy, self-consistently in PBEsol without spin–orbit coupling. Its orbitals aren't orthogonalised, which can change gaps by 1 eV. A magnet starts from its ground state's order, and its orbitals' states aren't searched. On 67 crystals, four magnetic, our tests missed measured gaps by 0.5 eV on average, and by up to 2.4. Octopus calculates the U's and the bands, and Quantum ESPRESSO checks the gap with the same U's. Our own scripts read the gaps from them."}, "notes": ["Octopus calculated a U, less its J, for each shell below, from its own orbitals and occupations by ACBN0, self-consistently in PBEsol, without spin or spin–orbit coupling and with no atom moved.", "The band edges were sought on the k-mesh, and at the ground state's own edges and nearest valleys."], "structure": {"cell": {"a": 7.497, "c": 9.232}, "sites": [["Cs", "1a", 0, 0, 0], ["Cs", "2d", "1/3", "2/3", 0.3311], ["Sb", "2d", "1/3", "2/3", 0.8094], ["Cl", "3e", 0.5, 0, 0], ["Cl", "6i", 0.1714, 0.8286, 0.6611]], "relaxed_in": "r²SCAN+rVV10", "starting_structure": "a measured one from the Crystallography Open Database"}, "values": {"band_gap_by_ACBN0_in_eV": 2.86, "mean_U_of_the_most_electronegative_anion's_p_shell_by_ACBN0_in_eV": 5.2}, "notes_on_the_results": {"notes": ["Hubbard U: Sb 4d 18.27, Cl1 3p 5.13 and Cl2 3p 5.16 eV. No other shell gets one. A state counts towards a U by its share on that shell, so the U is smaller, often by half, where the shell's band mixes with another.", "Band gap: those U's give 2.86 eV (Quantum ESPRESSO, which checks it, gives 2.85 eV). It is indirect, and the least direct one is 2.91 eV. In plain PBEsol, on the same structure, the gap is 2.18 eV."]}, "run_times": {"this_calculation": ["Octopus, PBEsol ACBN0 self-consistent DFT+U ground state with a second run without U (14 atoms, 2×2×2 k-mesh, 44×44×54 real-space grid): 26 min on 16 vCPUs (Intel Xeon)."]}}